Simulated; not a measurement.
{"formula": "Zr3TaN4", "space_group": "R-3m", "property": "Bader charges", "method": {"name": "r²SCAN, with Bader's analysis of the density", "program": "our DFT code", "known_error": "In our tests on over 100 crystals, our DFT code's and VASP's mean charges of an element differed by 0.01 e in the median, and by about 0.3 e at most, in perchlorates, where our DFT code's match a calculation with all the electrons."}, "notes": ["A Bader charge is not an oxidation state: in a salt it's usually smaller, and in an alloy it also counts how the atoms share the space.", "Our own script averages the atoms' charges, and gives any maximum of the density on a bond between two like atoms of a non-metal or metalloid to those atoms.", "Electrons between the atoms, as in an electride, count as an atom's unless the density has a maximum there.", "The values leave out spin–orbit coupling."], "structure": {"cell": {"a": 3.21, "c": 31.351}, "sites": [["Zr", "3a", 0, 0, 0], ["Zr", "6c", 0, 0, 0.2483], ["Ta", "3b", 0, 0, 0.5], ["N", "6c", 0, 0, 0.1284], ["N", "6c", 0, 0, 0.3761]], "relaxed_in": "r²SCAN", "starting_structure": "a calculated one from the Alexandria database"}, "values": {"mean_charges_e": {"Zr": 1.95, "Ta": 2.0, "N": -1.96}, "mean_basin_volumes_Å3": {"Zr": 11.4, "Ta": 11.3, "N": 11.9}}, "ground_state": {"method": "r²SCAN", "program": "our DFT code", "energy_above_hull_meV_per_atom": 98, "magnetic_order": "none"}, "run_times": {"this_property": ["Our DFT code, r²SCAN single point with Bader charges (8 atoms, 1,024 k-points): 25 s on 4 vCPUs (Intel Xeon)."]}}